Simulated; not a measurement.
{"formula": "Y2Zn6Al", "space_group": "C2/m", "property": "orbital make-up of the electronic states", "method": {"name": "r²SCAN, with Löwdin's projections of the states", "program": "our DFT code", "known_error": "In our tests on 61 crystals, our DFT code and VASP agreed within 0.05 eV on a centre and 1 point on a share nine times in ten, but another choice of orbitals often changes a share by 10 to 60% of itself, and typically moves a centre by 0.1 eV, or by 0.3 for an early metal's d and 0.7 for a metal's p."}, "notes": ["Our DFT code projects the states on free atoms' orbitals, made orthogonal by Löwdin's method, and our own script averages over energy, so counts and shares are approximate.", "A shell's centre is the mean energy of the middle 80% of its filled states, over all its element's atoms, and its marks are the means around their 10% and 90% points. Its count includes its share of the bonds, so a formally empty shell has one too.", "In our tests against measurement (in arXiv:1505.05245 and arXiv:2007.11150), r²SCAN put the d states of Zn and Cd 1.6 to 3.2 eV too high.", "Energies are from the Fermi level, and states are counted down to −17 eV. A shell may have gaps between its marks, so its centre is a mean and needn't be a level. Weight in a distant band can pull a mark far out, and the centre too.", "Densities of states are of both spins, and are converged to about 5%, except beside narrow peaks and in dips. Those at the Fermi level are averaged over about 0.1 eV, so beside a steep edge they take in its tail.", "The rest of the states lies in shells that aren't named, such as most elements' outer s, or in no orbital, as between the atoms. Most metals' empty p shells aren't projected on, so their neighbours' counts and shares take in part of that weight.", "The d shell of Y is wide enough to take in part of the neighbours' states, so its weight in the filled states and at the Fermi level can be too high."], "structure": {"cell": {"a": 9.381, "b": 5.846, "c": 5.857, "beta": 85.54}, "sites": [["Y", "4i", 0.3379, 0, 0.8592], ["Zn", "4i", 0.1638, 0, 0.3263], ["Zn", "8j", 0.101, 0.2718, 0.6495], ["Al", "2a", 0, 0, 0]], "relaxed_in": "r²SCAN", "starting_structure": "a calculated one from the Alexandria database"}, "values": {"filled_shells": {"Y 4d": {"electrons_per_atom": 2.7, "centre_eV": -2.05, "lower_mark_eV": -6.2, "upper_mark_eV": -0.2}, "Zn 3d": {"electrons_per_atom": 10.0, "centre_eV": -7.53, "lower_mark_eV": -8.0, "upper_mark_eV": -7.1}, "Al 3p": {"electrons_per_atom": 3.1, "centre_eV": -2.88, "lower_mark_eV": -6.7, "upper_mark_eV": -0.8}}, "states_at_the_fermi_level_per_eV_per_atom": 0.43, "mean_states_per_eV_per_atom_in_ranges_from_the_fermi_level": {"−1.5 to 0 eV": 0.45, "−0.3 to 0 eV": 0.46, "0 to 0.3 eV": 0.42, "0 to 1.5 eV": 0.36}, "shares_at_the_fermi_level_percent": {"Y 4d": 55, "Al 3p": 6, "Zn 3d": 2, "the rest": 38}, "states_at_the_fermi_level_per_eV_per_atom_of_its_element": {"Y 4d": 1.05, "Zn 3d": 0.01, "Al 3p": 0.24}}, "ground_state": {"method": "r²SCAN", "program": "our DFT code", "energy_above_hull_meV_per_atom": 46, "magnetic_order": "none"}, "notes_on_the_results": {"notes": ["Within 1.5 eV of the Fermi level the density of states, per eV and atom and averaged over about 0.1 eV, is highest (0.49) at −0.75 eV. It stays above half of that from −2.33 to +1.33 eV, which reaches beyond those 1.5 eV. Within 1.5 eV of the Fermi level it is lowest (0.18) at the upper end of that range."]}, "run_times": {"this_property": ["Our DFT code, r²SCAN single point with density of states (9 atoms, 294 k-points, 1,859-point k-mesh for the density of states): 26 s on 16 vCPUs (AMD EPYC)."]}}